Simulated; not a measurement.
{"formula": "La8As4Se3", "space_group": "C2/m", "property": "plasma frequency and Fermi velocity", "method": {"name": "r²SCAN+rVV10", "program": "The DFT code and BoltzTraP2 26.3.1", "known_error": "In our tests on 28 metals, its plasma frequencies missed the measured ones by 13% in the median and were mostly too high, most of all in the magnets Fe and FeSn, at 1.7 and 2.6 times the measured."}, "notes": ["BoltzTraP2 interpolated the bands from 2431 irreducible k-points. The sums over the Fermi surface are at 300 K, without spin–orbit coupling. The plasma frequency is Drude's, unscreened. All electrons are taken to have one mean free path λ, which isn't calculated. Correlations that make electrons heavier are left out."], "values": {"plasma_frequency_eV": 2.79, "rms_fermi_velocity_1e5_m_per_s": 4.07, "resistivity_times_mean_free_path_1e-16_ohm_m2": 29.1, "lowest_plasma_frequency_eV": 2.63, "highest_plasma_frequency_eV": 2.92, "resistivity_times_mean_free_path_along_best_axis_1e-16_ohm_m2": 27.7, "resistivity_times_mean_free_path_along_worst_axis_1e-16_ohm_m2": 31.2}, "structure": {"cell": {"a": 12.193, "b": 12.224, "c": 8.637, "beta": 134.93}, "sites": [["La", "4g", 0, 0.2469, 0], ["La", "4h", 0, 0.2529, 0.5], ["La", "4i", 0.2481, 0, 0.4909], ["La", "4i", 0.2516, 0, 0.0046], ["As", "2a", 0, 0, 0], ["As", "2d", 0, 0.5, 0.5], ["As", "4e", 0.25, 0.25, 0], ["Se", "2c", 0, 0, 0.5], ["Se", "4f", 0.25, 0.25, 0.5]], "relaxed_in": "r²SCAN+rVV10", "starting_structure": "a calculated one from the Alexandria database"}, "ground_state": {"method": "r²SCAN+rVV10", "program": "dft", "energy_above_hull_meV_per_atom": 44, "magnetic_order": "none"}, "notes_on_the_results": {"notes": ["The plasma frequency is 2.92 eV at 8° from a, 2.81 along b and 2.63 at 8° from the normal to the ab plane, with a root mean square of 2.79. On their own k-mesh, these sums have 0.55 states per eV and atom at the Fermi level.", "The resistivity times λ is 27.7 × 10⁻¹⁶ Ω m² at 8° from a, 28.5 along b and 31.2 at 8° from the normal to the ab plane, with a harmonic mean of 29.1."]}, "run_times": {"this_property": ["r²SCAN+rVV10 single point with band energies, 10 runs (15 atoms, 5×5×5 k-mesh): from 20 s (bands at 150 k-points) to 3.5 min (bands at 1,216 k-points) on 16 vCPUs, summing to 14 min.", "BoltzTraP2, band interpolation and Boltzmann transport, 5 runs (15 atoms, 6 bands): from 3 s (60 irreducible k-points) to 35 s (2,431 irreducible k-points) on 4 vCPUs (AMD EPYC), summing to 50 s.", "Together these used 3.8 vCPU-hours."]}}